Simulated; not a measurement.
{"material": "amorphous Si₀.₉Y₀.₁O₁.₉₅ on GaN", "family": "amorphous insulators on GaN and silicon carbide", "design": {"channel": "GaN", "host": "Si", "guest": "Y", "share": 0.1, "nitrogen": 0}, "what": "one periodic stack of amorphous Si₀.₉Y₀.₁O₁.₉₅ and GaN(0001), with two interfaces", "formula": "Ga120Y4H18N120O87Si36", "method": "Quenched from the melt with the learned potential PET-MAD, and partly relaxed in r²SCAN with the channel's inner planes held. The barriers use this stack's line-up, HSE06 edges for the channel, and dielectric-dependent PBE0 edges for the vibrating glass. The channel is two mirrored halves, whose backs are capped with hydrogen and face each other across a gap.", "check_against_measurements": {"summary": "Barriers for holes were compared with 18 photoemission values from three groups, mostly of simple oxides on GaN. A change of insulator within one group's values was 0.63 eV off, against 1.03 eV for predicting no change, but among the metal oxides alone it was hardly better than predicting no change. Barriers for electrons failed the same check (1.6 eV off, no better than no change), and oxynitrides, the interface's own dipole and the other properties are unchecked.", "properties": {"barrier for holes": {"bar": "missed, with an error in a change of 0.63 eV, where 0.5 was allowed and predicting no change gives 1.03", "least_change_taken_as_resolved": "0.65 eV"}}, "failed": {"barrier for electrons": "an error in a change of 1.63 eV, against a bar of 0.50 and 1.60 for predicting no change"}}, "known_limit": "Against 12 measured cases on GaN and SiC, ten of this method's conduction edges were within about 0.8 eV, as often high as low. MgO's was about 3 eV too low, and that of an oxide of Al and Ti 1.5 eV too high. So a change in the barrier for electrons between insulators was no better than predicting none.", "caveats": ["By our own rule, a cell is partly crystallised if its cations' strongest Bragg peak is over half a perfect crystal's. Glassy ones have 0.15 to 0.4 of it, and some lie between.", "The hybrid's gaps of these glasses can miss those of real films by about 2 eV either way. Silica's is 9.9 eV against a measured 8.9 (Afanas'ev and Stesmans, 2000), and MgO's barriers on GaN are 2.3 eV for holes and 0.1 for electrons, against a measured 1.2 and 2.8 (Supardan and colleagues, 2019)."], "against_photoemission": "This very pair wasn't compared. In the check's SiO₂ on GaN, the barrier for holes is within 0.1 eV of the median of 2 series of measurements (whose values span 1.2 eV). This design may miss by another amount.", "quench_ps": 13.8, "partly_crystallised": false, "strongest_bragg_peak_of_the_cations": 0.198, "barriers_ev": {"electrons": 3.079, "holes": 2.622}, "r2scan_gap_at_one_k_point_ev": 1.585, "largest_force_left_ev_angstrom": 0.129, "structure_from_learned_potential": {"lattice_angstrom": [[9.567, 5.524, 0.0], [-9.567, 5.524, 0.0], [0.0, 0.0, 46.844]], "sites_fractional": [["Ga", 0.9857, 0.4893, 0.5976], ["Ga", 0.163, 0.8342, 0.598], ["Ga", 0.9845, 0.9862, 0.5996], ["Ga", 0.1679, 0.3353, 0.5996], ["Ga", 0.3308, 0.6697, 0.5977], ["Ga", 0.3307, 0.1685, 0.6002], ["Ga", 0.5006, 0.5109, 0.598], ["Ga", 0.6648, 0.8392, 0.6001], ["Ga", 0.5006, 0.0099, 0.5959], ["Ga", 0.6665, 0.3421, 0.5974], ["Ga", 0.8309, 0.6841, 0.6045], ["Ga", 0.8446, 0.1748, 0.6014], ["N", 0.1603, 0.6609, 0.5868], ["N", 0.3301, 0.0035, 0.5847], ["N", 0.1592, 0.1612, 0.5876], ["N", 0.3301, 0.5035, 0.5853], ["N", 0.4953, 0.8353, 0.5852], ["N", 0.4966, 0.3383, 0.5857], ["N", 0.6673, 0.677, 0.5851], ["N", 0.8276, 0.004, 0.5851], ["N", 0.6742, 0.1751, 0.5857], ["N", 0.8314, 0.5094, 0.5853], ["N", 0.9991, 0.8305, 0.584], ["N", 0.0044, 0.3343, 0.5842], ["Ga", 0.1655, 0.6656, 0.5438], ["Ga", 0.3322, 0.0006, 0.5433], ["Ga", 0.1649, 0.1649, 0.5448], ["Ga", 0.3326, 0.5, 0.5434], ["Ga", 0.5004, 0.8331, 0.5434], ["Ga", 0.4995, 0.3339, 0.5437], ["Ga", 0.6688, 0.669, 0.5441], ["Ga", 0.8324, 0.0007, 0.544], ["Ga", 0.6697, 0.1686, 0.5438], ["Ga", 0.8332, 0.5027, 0.5441], ["Ga", 0.9985, 0.8319, 0.5435], ["Ga", 0.0002, 0.3326, 0.5433], ["N", 0.0, 0.5, 0.5299], ["N", 0.1667, 0.8333, 0.5299], ["N", 0.0, 0.0, 0.5299], ["N", 0.1667, 0.3333, 0.5299], ["N", 0.3333, 0.6667, 0.5299], ["N", 0.3333, 0.1667, 0.5299], ["N", 0.5, 0.5, 0.5299], ["N", 0.6667, 0.8333, 0.5299], ["N", 0.5, 0.0, 0.5299], ["N", 0.6667, 0.3333, 0.5299], ["N", 0.8333, 0.6667, 0.5299], ["N", 0.8333, 0.1667, 0.5299], ["Ga", 0.0, 0.5, 0.4881], ["Ga", 0.1667, 0.8333, 0.4881], ["Ga", 0.0, 0.0, 0.4881], ["Ga", 0.1667, 0.3333, 0.4881], ["Ga", 0.3333, 0.6667, 0.4881], ["Ga", 0.3333, 0.1667, 0.4881], ["Ga", 0.5, 0.5, 0.4881], ["Ga", 0.6667, 0.8333, 0.4881], ["Ga", 0.5, 0.0, 0.4881], ["Ga", 0.6667, 0.3333, 0.4881], ["Ga", 0.8333, 0.6667, 0.4881], ["Ga", 0.8333, 0.1667, 0.4881], ["N", 0.1667, 0.6667, 0.4744], ["N", 0.3333, 1.0, 0.4744], ["N", 0.1667, 0.1667, 0.4744], ["N", 0.3333, 0.5, 0.4744], ["N", 0.5, 0.8333, 0.4744], ["N", 0.5, 0.3333, 0.4744], ["N", 0.6667, 0.6667, 0.4744], ["N", 0.8333, 1.0, 0.4744], ["N", 0.6667, 0.1667, 0.4744], ["N", 0.8333, 0.5, 0.4744], ["N", 0.0, 0.8333, 0.4744], ["N", 1.0, 0.3333, 0.4744], ["Ga", 0.1667, 0.6667, 0.4326], ["Ga", 0.3333, 1.0, 0.4326], ["Ga", 0.1667, 0.1667, 0.4326], ["Ga", 0.3333, 0.5, 0.4326], ["Ga", 0.5, 0.8333, 0.4326], ["Ga", 0.5, 0.3333, 0.4326], ["Ga", 0.6667, 0.6667, 0.4326], ["Ga", 0.8333, 1.0, 0.4326], ["Ga", 0.6667, 0.1667, 0.4326], ["Ga", 0.8333, 0.5, 0.4326], ["Ga", 0.0, 0.8333, 0.4326], ["Ga", 1.0, 0.3333, 0.4326], ["N", 0.0, 0.5, 0.419], ["N", 0.1667, 0.8333, 0.419], ["N", 0.0, 0.0, 0.419], ["N", 0.1667, 0.3333, 0.419], ["N", 0.3333, 0.6667, 0.419], ["N", 0.3333, 0.1667, 0.419], ["N", 0.5, 0.5, 0.419], ["N", 0.6667, 0.8333, 0.419], ["N", 0.5, 0.0, 0.419], ["N", 0.6667, 0.3333, 0.419], ["N", 0.8333, 0.6667, 0.419], ["N", 0.8333, 0.1667, 0.419], ["Ga", 0.0, 0.5, 0.3772], ["Ga", 0.1667, 0.8333, 0.3772], ["Ga", 0.0, 0.0, 0.3772], ["Ga", 0.1667, 0.3333, 0.3772], ["Ga", 0.3333, 0.6667, 0.3772], ["Ga", 0.3333, 0.1667, 0.3772], ["Ga", 0.5, 0.5, 0.3772], ["Ga", 0.6667, 0.8333, 0.3772], ["Ga", 0.5, 0.0, 0.3772], ["Ga", 0.6667, 0.3333, 0.3772], ["Ga", 0.8333, 0.6667, 0.3772], ["Ga", 0.8333, 0.1667, 0.3772], ["N", 0.1667, 0.6667, 0.3635], ["N", 0.3333, 1.0, 0.3635], ["N", 0.1667, 0.1667, 0.3635], ["N", 0.3333, 0.5, 0.3635], ["N", 0.5, 0.8333, 0.3635], ["N", 0.5, 0.3333, 0.3635], ["N", 0.6667, 0.6667, 0.3635], ["N", 0.8333, 1.0, 0.3635], ["N", 0.6667, 0.1667, 0.3635], ["N", 0.8333, 0.5, 0.3635], ["N", 0.0, 0.8333, 0.3635], ["N", 1.0, 0.3333, 0.3635], ["H", 0.3333, 1.0, 0.3417], ["H", 0.1667, 0.1667, 0.3417], ["H", 0.3333, 0.5, 0.3417], ["H", 0.5, 0.8333, 0.3417], ["H", 0.6667, 0.6667, 0.3417], ["H", 0.6667, 0.1667, 0.3417], ["H", 0.8333, 0.5, 0.3417], ["H", 0.0, 0.8333, 0.3417], ["H", 1.0, 0.3333, 0.3417], ["Ga", 0.999, 0.4973, 0.0008], ["Ga", 0.1675, 0.8281, 0.9968], ["Ga", 0.0048, 0.001, 0.9967], ["Ga", 0.1714, 0.3351, 0.9987], ["Ga", 0.3406, 0.6717, 0.004], ["Ga", 0.3374, 0.17, 0.9986], ["Ga", 0.5073, 0.5035, 0.0047], ["Ga", 0.6776, 0.8353, 0.0029], ["Ga", 0.5049, 0.0052, 0.0028], ["Ga", 0.6719, 0.336, 0.0016], ["Ga", 0.8367, 0.6645, 0.0013], ["Ga", 0.8351, 0.1668, 0.0015], ["N", 0.1711, 0.6662, 0.0132], ["N", 0.3308, 0.0001, 0.0124], ["N", 0.1699, 0.1676, 0.0122], ["N", 0.3365, 0.5031, 0.0143], ["N", 0.5074, 0.8364, 0.0145], ["N", 0.5006, 0.3324, 0.0143], ["N", 0.6722, 0.6663, 0.0163], ["N", 0.8427, 0.0017, 0.0142], ["N", 0.67, 0.1692, 0.0153], ["N", 0.8372, 0.5001, 0.0166], ["N", 0.0063, 0.8363, 0.012], ["N", 0.0062, 0.3328, 0.0133], ["Ga", 0.1659, 0.6669, 0.0554], ["Ga", 0.3315, 0.9999, 0.0547], ["Ga", 0.1666, 0.1661, 0.0543], ["Ga", 0.3326, 0.4994, 0.0562], ["Ga", 0.5015, 0.8341, 0.0564], ["Ga", 0.4999, 0.3319, 0.0559], ["Ga", 0.6683, 0.6667, 0.0569], ["Ga", 0.836, 0.0007, 0.0555], ["Ga", 0.6678, 0.1678, 0.0562], ["Ga", 0.8336, 0.5001, 0.0565], ["Ga", 0.0013, 0.8345, 0.0542], ["Ga", 0.0011, 0.3335, 0.0551], ["N", 0.0, 0.5, 0.0691], ["N", 0.1667, 0.8333, 0.0691], ["N", 0.0, 0.0, 0.0691], ["N", 0.1667, 0.3333, 0.0691], ["N", 0.3333, 0.6667, 0.0691], ["N", 0.3333, 0.1667, 0.0691], ["N", 0.5, 0.5, 0.0691], ["N", 0.6667, 0.8333, 0.0691], ["N", 0.5, 0.0, 0.0691], ["N", 0.6667, 0.3333, 0.0691], ["N", 0.8333, 0.6667, 0.0691], ["N", 0.8333, 0.1667, 0.0691], ["Ga", 0.0, 0.5, 0.1109], ["Ga", 0.1667, 0.8333, 0.1109], ["Ga", 0.0, 0.0, 0.1109], ["Ga", 0.1667, 0.3333, 0.1109], ["Ga", 0.3333, 0.6667, 0.1109], ["Ga", 0.3333, 0.1667, 0.1109], ["Ga", 0.5, 0.5, 0.1109], ["Ga", 0.6667, 0.8333, 0.1109], ["Ga", 0.5, 0.0, 0.1109], ["Ga", 0.6667, 0.3333, 0.1109], ["Ga", 0.8333, 0.6667, 0.1109], ["Ga", 0.8333, 0.1667, 0.1109], ["N", 0.1667, 0.6667, 0.1246], ["N", 0.3333, 1.0, 0.1246], ["N", 0.1667, 0.1667, 0.1246], ["N", 0.3333, 0.5, 0.1246], ["N", 0.5, 0.8333, 0.1246], ["N", 0.5, 0.3333, 0.1246], ["N", 0.6667, 0.6667, 0.1246], ["N", 0.8333, 1.0, 0.1246], ["N", 0.6667, 0.1667, 0.1246], ["N", 0.8333, 0.5, 0.1246], ["N", 0.0, 0.8333, 0.1246], ["N", 1.0, 0.3333, 0.1246], ["Ga", 0.1667, 0.6667, 0.1663], ["Ga", 0.3333, 1.0, 0.1663], ["Ga", 0.1667, 0.1667, 0.1663], ["Ga", 0.3333, 0.5, 0.1663], ["Ga", 0.5, 0.8333, 0.1663], ["Ga", 0.5, 0.3333, 0.1663], ["Ga", 0.6667, 0.6667, 0.1663], ["Ga", 0.8333, 1.0, 0.1663], ["Ga", 0.6667, 0.1667, 0.1663], ["Ga", 0.8333, 0.5, 0.1663], ["Ga", 0.0, 0.8333, 0.1663], ["Ga", 1.0, 0.3333, 0.1663], ["N", 0.0, 0.5, 0.18], ["N", 0.1667, 0.8333, 0.18], ["N", 0.0, 0.0, 0.18], ["N", 0.1667, 0.3333, 0.18], ["N", 0.3333, 0.6667, 0.18], ["N", 0.3333, 0.1667, 0.18], ["N", 0.5, 0.5, 0.18], ["N", 0.6667, 0.8333, 0.18], ["N", 0.5, 0.0, 0.18], ["N", 0.6667, 0.3333, 0.18], ["N", 0.8333, 0.6667, 0.18], ["N", 0.8333, 0.1667, 0.18], ["Ga", 0.0, 0.5, 0.2218], ["Ga", 0.1667, 0.8333, 0.2218], ["Ga", 0.0, 0.0, 0.2218], ["Ga", 0.1667, 0.3333, 0.2218], ["Ga", 0.3333, 0.6667, 0.2218], ["Ga", 0.3333, 0.1667, 0.2218], ["Ga", 0.5, 0.5, 0.2218], ["Ga", 0.6667, 0.8333, 0.2218], ["Ga", 0.5, 0.0, 0.2218], ["Ga", 0.6667, 0.3333, 0.2218], ["Ga", 0.8333, 0.6667, 0.2218], ["Ga", 0.8333, 0.1667, 0.2218], ["N", 0.1667, 0.6667, 0.2354], ["N", 0.3333, 1.0, 0.2354], ["N", 0.1667, 0.1667, 0.2354], ["N", 0.3333, 0.5, 0.2354], ["N", 0.5, 0.8333, 0.2354], ["N", 0.5, 0.3333, 0.2354], ["N", 0.6667, 0.6667, 0.2354], ["N", 0.8333, 1.0, 0.2354], ["N", 0.6667, 0.1667, 0.2354], ["N", 0.8333, 0.5, 0.2354], ["N", 0.0, 0.8333, 0.2354], ["N", 1.0, 0.3333, 0.2354], ["H", 0.3333, 1.0, 0.2572], ["H", 0.1667, 0.1667, 0.2572], ["H", 0.3333, 0.5, 0.2572], ["H", 0.5, 0.8333, 0.2572], ["H", 0.6667, 0.6667, 0.2572], ["H", 0.6667, 0.1667, 0.2572], ["H", 0.8333, 0.5, 0.2572], ["H", 0.0, 0.8333, 0.2572], ["H", 1.0, 0.3333, 0.2572], ["O", 0.2249, 0.7215, 0.7488], ["O", 0.2973, 0.8132, 0.7993], ["O", 0.4062, 0.3829, 0.9149], ["O", 0.3459, 0.751, 0.6457], ["O", 0.4464, 0.5479, 0.8699], ["O", 0.0473, 0.485, 0.7773], ["Si", 0.3598, 0.3625, 0.9484], ["O", 0.5802, 0.6543, 0.9165], ["O", 0.962, 0.4789, 0.9633], ["Si", 0.6195, 0.0861, 0.7558], ["Si", 0.6877, 0.2141, 0.8864], ["O", 0.2466, 0.854, 0.6885], ["Si", 0.7942, 0.5056, 0.8863], ["O", 0.969, 0.9264, 0.7085], ["O", 0.7491, 0.0674, 0.7658], ["O", 0.1047, 0.6028, 0.6683], ["Si", 0.9736, 0.4482, 0.8087], ["O", 0.1371, 0.8578, 0.9069], ["O", 0.1451, 0.8192, 0.6364], ["O", 0.177, 0.7896, 0.9589], ["Si", 0.3888, 0.1975, 0.8311], ["O", 0.8328, 0.5043, 0.9187], ["O", 0.9895, 0.1498, 0.7344], ["Si", 0.4771, 0.6512, 0.8421], ["O", 0.5259, 0.9369, 0.6842], ["O", 0.4857, 0.1599, 0.6852], ["O", 0.9074, 0.8536, 0.9099], ["O", 0.496, 0.6172, 0.7223], ["O", 0.3652, 0.3146, 0.8158], ["Si", 0.8976, 0.0676, 0.7623], ["O", 0.3648, 0.8865, 0.9194], ["O", 0.5362, 0.5909, 0.8174], ["O", 0.8087, 0.1287, 0.9646], ["O", 0.9091, 0.1422, 0.639], ["O", 0.9954, 0.3291, 0.8254], ["Si", 0.1301, 0.0916, 0.8665], ["O", 0.1716, 0.354, 0.6386], ["O", 0.0481, 0.9243, 0.8612], ["O", 0.489, 0.0002, 0.9646], ["O", 0.0124, 0.3463, 0.6824], ["O", 0.6294, 0.867, 0.6396], ["Si", 0.7768, 0.3313, 0.6549], ["O", 0.4896, 0.5178, 0.9634], ["Si", 0.0418, 0.2579, 0.6583], ["Si", 0.6547, 0.7202, 0.7115], ["O", 0.8843, 0.8653, 0.6299], ["O", 0.8376, 0.445, 0.6804], ["O", 0.7822, 0.3683, 0.8712], ["Si", 0.1217, 0.5493, 0.7472], ["O", 0.3502, 0.1887, 0.6393], ["Si", 0.9094, 0.8266, 0.7383], ["O", 0.4593, 0.9467, 0.755], ["Si", 0.6143, 0.5569, 0.6549], ["O", 0.2967, 0.8698, 0.8557], ["Si", 0.4816, 0.4525, 0.7979], ["Si", 0.072, 0.0996, 0.7123], ["O", 0.53, 0.9817, 0.8231], ["Si", 0.5587, 0.6822, 0.9487], ["Y", 0.2339, 0.9342, 0.7271], ["Si", 0.7785, 0.1003, 0.9317], ["O", 0.557, 0.2566, 0.8309], ["O", 0.6911, 0.7943, 0.9656], ["Si", 0.3601, 0.795, 0.7699], ["O", 0.5956, 0.1875, 0.7771], ["Si", 0.9951, 0.815, 0.8876], ["O", 0.8386, 0.6364, 0.9638], ["Si", 0.5026, 0.8904, 0.6506], ["O", 0.9013, 0.0838, 0.9172], ["Si", 0.5214, 0.5198, 0.8955], ["Si", 0.6455, 0.3115, 0.8003], ["Si", 0.3615, 0.9262, 0.8249], ["Y", 0.3451, 0.0951, 0.9125], ["Si", 0.8294, 0.4925, 0.9526], ["O", 0.6741, 0.6832, 0.6784], ["O", 0.2173, 0.1221, 0.7232], ["O", 0.5002, 0.0166, 0.6346], ["O", 0.221, 0.3557, 0.9603], ["O", 0.8885, 0.3706, 0.63], ["O", 0.6415, 0.1405, 0.7236], ["O", 0.802, 0.0484, 0.8289], ["O", 0.5956, 0.8137, 0.8506], ["O", 0.329, 0.6332, 0.8363], ["O", 0.7607, 0.6893, 0.7309], ["Si", 0.1941, 0.7672, 0.9255], ["O", 0.063, 0.1609, 0.8474], ["O", 0.7099, 0.8826, 0.7095], ["O", 0.4982, 0.5613, 0.6351], ["O", 0.9932, 0.1444, 0.7904], ["O", 0.3019, 0.1634, 0.8624], ["O", 0.8068, 0.3739, 0.8049], ["O", 0.6459, 0.5001, 0.8838], ["O", 0.1319, 0.1031, 0.9027], ["O", 0.0126, 0.5161, 0.7221], ["O", 0.6296, 0.2997, 0.6392], ["O", 0.6707, 0.0785, 0.8698], ["Y", 0.1783, 0.6473, 0.861], ["O", 0.056, 0.1443, 0.6797], ["Si", 0.4842, 0.8944, 0.941], ["O", 0.2315, 0.4965, 0.7398], ["Si", 0.5935, 0.1022, 0.6908], ["O", 0.6824, 0.3603, 0.9635], ["O", 0.6113, 0.4302, 0.7898], ["O", 0.7453, 0.5731, 0.6366], ["O", 0.1567, 0.6299, 0.9089], ["O", 0.4086, 0.4565, 0.7688], ["Si", 0.9959, 0.4813, 0.6884], ["Si", 0.648, 0.9771, 0.8429], ["Si", 0.9889, 0.0096, 0.9245], ["O", 0.0374, 0.8092, 0.7476], ["O", 0.8742, 0.9118, 0.7625], ["O", 0.5373, 0.1909, 0.8955], ["O", 0.0271, 0.5771, 0.8293], ["O", 0.771, 0.2241, 0.9156], ["O", 0.4384, 0.7324, 0.9535], ["O", 0.362, 0.2201, 0.958], ["Si", 0.2089, 0.7641, 0.66], ["O", 0.4328, 0.7009, 0.7704], ["O", 0.7306, 0.1833, 0.6709], ["Y", 0.8255, 0.9354, 0.6672], ["O", 0.5331, 0.4094, 0.6729], ["Si", 0.4836, 0.2571, 0.6591], ["Si", 0.9614, 0.1702, 0.8226], ["Si", 0.3936, 0.5666, 0.7492], ["O", 0.3243, 0.0478, 0.8157], ["O", 0.0336, 0.0125, 0.9572], ["O", 0.9205, 0.6582, 0.8753], ["O", 0.6323, 0.9516, 0.9259]]}, "structure_after_r2scan": {"lattice_angstrom": [[9.567, 5.524, 0.0], [-9.567, 5.524, 0.0], [0.0, 0.0, 46.844]], "sites_fractional": [["Ga", 0.9842, 0.4868, 0.5974], ["Ga", 0.161, 0.8311, 0.5977], ["Ga", 0.9816, 0.9831, 0.5992], ["Ga", 0.1662, 0.3323, 0.5993], ["Ga", 0.3295, 0.6672, 0.5977], ["Ga", 0.3288, 0.1656, 0.5998], ["Ga", 0.4988, 0.5076, 0.5977], ["Ga", 0.664, 0.8368, 0.5998], ["Ga", 0.4987, 0.0061, 0.5956], ["Ga", 0.6653, 0.3395, 0.5974], ["Ga", 0.8279, 0.6802, 0.6041], ["Ga", 0.8424, 0.173, 0.601], ["N", 0.1591, 0.6584, 0.5865], ["N", 0.3283, 0.0007, 0.5846], ["N", 0.1575, 0.1586, 0.5874], ["N", 0.3285, 0.5009, 0.5851], ["N", 0.4941, 0.8327, 0.5849], ["N", 0.4954, 0.3356, 0.5856], ["N", 0.665, 0.6739, 0.5849], ["N", 0.8261, 0.0022, 0.5848], ["N", 0.6717, 0.1723, 0.5856], ["N", 0.83, 0.5066, 0.5852], ["N", 0.9975, 0.8281, 0.5839], ["N", 0.0032, 0.3321, 0.584], ["Ga", 0.1653, 0.6652, 0.5438], ["Ga", 0.3319, 0.0003, 0.5433], ["Ga", 0.1646, 0.1646, 0.5447], ["Ga", 0.3324, 0.4998, 0.5434], ["Ga", 0.5002, 0.8328, 0.5433], ["Ga", 0.4994, 0.3336, 0.5437], ["Ga", 0.6685, 0.6686, 0.544], ["Ga", 0.8321, 0.0004, 0.5438], ["Ga", 0.6693, 0.1682, 0.5438], ["Ga", 0.833, 0.5025, 0.544], ["Ga", 0.9985, 0.8317, 0.5435], ["Ga", 0.0002, 0.3324, 0.5432], ["N", 0.0, 0.5, 0.5299], ["N", 0.1667, 0.8333, 0.5299], ["N", 0.0, 0.0, 0.5299], ["N", 0.1667, 0.3333, 0.5299], ["N", 0.3333, 0.6667, 0.5299], ["N", 0.3333, 0.1667, 0.5299], ["N", 0.5, 0.5, 0.5299], ["N", 0.6667, 0.8333, 0.5299], ["N", 0.5, 0.0, 0.5299], ["N", 0.6667, 0.3333, 0.5299], ["N", 0.8333, 0.6667, 0.5299], ["N", 0.8333, 0.1667, 0.5299], ["Ga", 0.0, 0.5, 0.4881], ["Ga", 0.1667, 0.8333, 0.4881], ["Ga", 0.0, 0.0, 0.4881], ["Ga", 0.1667, 0.3333, 0.4881], ["Ga", 0.3333, 0.6667, 0.4881], ["Ga", 0.3333, 0.1667, 0.4881], ["Ga", 0.5, 0.5, 0.4881], ["Ga", 0.6667, 0.8333, 0.4881], ["Ga", 0.5, 0.0, 0.4881], ["Ga", 0.6667, 0.3333, 0.4881], ["Ga", 0.8333, 0.6667, 0.4881], ["Ga", 0.8333, 0.1667, 0.4881], ["N", 0.1667, 0.6667, 0.4744], ["N", 0.3333, 1.0, 0.4744], ["N", 0.1667, 0.1667, 0.4744], ["N", 0.3333, 0.5, 0.4744], ["N", 0.5, 0.8333, 0.4744], ["N", 0.5, 0.3333, 0.4744], ["N", 0.6667, 0.6667, 0.4744], ["N", 0.8333, 1.0, 0.4744], ["N", 0.6667, 0.1667, 0.4744], ["N", 0.8333, 0.5, 0.4744], ["N", 0.0, 0.8333, 0.4744], ["N", 1.0, 0.3333, 0.4744], ["Ga", 0.1667, 0.6667, 0.4326], ["Ga", 0.3333, 1.0, 0.4326], ["Ga", 0.1667, 0.1667, 0.4326], ["Ga", 0.3333, 0.5, 0.4326], ["Ga", 0.5, 0.8333, 0.4326], ["Ga", 0.5, 0.3333, 0.4326], ["Ga", 0.6667, 0.6667, 0.4326], ["Ga", 0.8333, 1.0, 0.4326], ["Ga", 0.6667, 0.1667, 0.4326], ["Ga", 0.8333, 0.5, 0.4326], ["Ga", 0.0, 0.8333, 0.4326], ["Ga", 1.0, 0.3333, 0.4326], ["N", 0.0, 0.5, 0.419], ["N", 0.1667, 0.8333, 0.419], ["N", 0.0, 0.0, 0.419], ["N", 0.1667, 0.3333, 0.419], ["N", 0.3333, 0.6667, 0.419], ["N", 0.3333, 0.1667, 0.419], ["N", 0.5, 0.5, 0.419], ["N", 0.6667, 0.8333, 0.419], ["N", 0.5, 0.0, 0.419], ["N", 0.6667, 0.3333, 0.419], ["N", 0.8333, 0.6667, 0.419], ["N", 0.8333, 0.1667, 0.419], ["Ga", 0.0, 0.5, 0.3772], ["Ga", 0.1667, 0.8333, 0.3772], ["Ga", 0.0, 0.0, 0.3772], ["Ga", 0.1667, 0.3333, 0.3772], ["Ga", 0.3333, 0.6667, 0.3772], ["Ga", 0.3333, 0.1667, 0.3772], ["Ga", 0.5, 0.5, 0.3772], ["Ga", 0.6667, 0.8333, 0.3772], ["Ga", 0.5, 0.0, 0.3772], ["Ga", 0.6667, 0.3333, 0.3772], ["Ga", 0.8333, 0.6667, 0.3772], ["Ga", 0.8333, 0.1667, 0.3772], ["N", 0.1667, 0.6667, 0.3635], ["N", 0.3333, 1.0, 0.3635], ["N", 0.1667, 0.1667, 0.3635], ["N", 0.3333, 0.5, 0.3635], ["N", 0.5, 0.8333, 0.3635], ["N", 0.5, 0.3333, 0.3635], ["N", 0.6667, 0.6667, 0.3635], ["N", 0.8333, 1.0, 0.3635], ["N", 0.6667, 0.1667, 0.3635], ["N", 0.8333, 0.5, 0.3635], ["N", 0.0, 0.8333, 0.3635], ["N", 1.0, 0.3333, 0.3635], ["H", 0.3333, 1.0, 0.3417], ["H", 0.1667, 0.1667, 0.3417], ["H", 0.3333, 0.5, 0.3417], ["H", 0.5, 0.8333, 0.3417], ["H", 0.6667, 0.6667, 0.3417], ["H", 0.6667, 0.1667, 0.3417], ["H", 0.8333, 0.5, 0.3417], ["H", 0.0, 0.8333, 0.3417], ["H", 1.0, 0.3333, 0.3417], ["Ga", 0.9979, 0.4971, 0.0], ["Ga", 0.1673, 0.8282, 0.9965], ["Ga", 0.0045, 0.0007, 0.9964], ["Ga", 0.1703, 0.3348, 0.9984], ["Ga", 0.3391, 0.6707, 0.0039], ["Ga", 0.3366, 0.1704, 0.9984], ["Ga", 0.5066, 0.5037, 0.0044], ["Ga", 0.677, 0.8354, 0.0025], ["Ga", 0.5038, 0.0048, 0.0019], ["Ga", 0.6708, 0.3354, 0.0011], ["Ga", 0.8358, 0.6645, 0.0007], ["Ga", 0.8342, 0.1661, 0.0009], ["N", 0.1697, 0.6659, 0.013], ["N", 0.3307, 0.0003, 0.0121], ["N", 0.1692, 0.1676, 0.0121], ["N", 0.3358, 0.5025, 0.0142], ["N", 0.5064, 0.8364, 0.0141], ["N", 0.5003, 0.3329, 0.014], ["N", 0.6715, 0.6665, 0.016], ["N", 0.8422, 0.0016, 0.0139], ["N", 0.6693, 0.1685, 0.0149], ["N", 0.8363, 0.4999, 0.0162], ["N", 0.0056, 0.8355, 0.0117], ["N", 0.005, 0.3329, 0.0128], ["Ga", 0.1656, 0.6667, 0.0553], ["Ga", 0.3315, 1.0, 0.0545], ["Ga", 0.1664, 0.1661, 0.0543], ["Ga", 0.3324, 0.4993, 0.0562], ["Ga", 0.5016, 0.8344, 0.0562], ["Ga", 0.5, 0.332, 0.0557], ["Ga", 0.6683, 0.6668, 0.0567], ["Ga", 0.836, 0.0009, 0.0553], ["Ga", 0.6676, 0.1677, 0.0559], ["Ga", 0.8335, 0.5001, 0.0562], ["Ga", 0.0011, 0.8343, 0.0541], ["Ga", 0.0009, 0.3335, 0.0549], ["N", 0.0, 0.5, 0.0691], ["N", 0.1667, 0.8333, 0.0691], ["N", 0.0, 0.0, 0.0691], ["N", 0.1667, 0.3333, 0.0691], ["N", 0.3333, 0.6667, 0.0691], ["N", 0.3333, 0.1667, 0.0691], ["N", 0.5, 0.5, 0.0691], ["N", 0.6667, 0.8333, 0.0691], ["N", 0.5, 0.0, 0.0691], ["N", 0.6667, 0.3333, 0.0691], ["N", 0.8333, 0.6667, 0.0691], ["N", 0.8333, 0.1667, 0.0691], ["Ga", 0.0, 0.5, 0.1109], ["Ga", 0.1667, 0.8333, 0.1109], ["Ga", 0.0, 0.0, 0.1109], ["Ga", 0.1667, 0.3333, 0.1109], ["Ga", 0.3333, 0.6667, 0.1109], ["Ga", 0.3333, 0.1667, 0.1109], ["Ga", 0.5, 0.5, 0.1109], ["Ga", 0.6667, 0.8333, 0.1109], ["Ga", 0.5, 0.0, 0.1109], ["Ga", 0.6667, 0.3333, 0.1109], ["Ga", 0.8333, 0.6667, 0.1109], ["Ga", 0.8333, 0.1667, 0.1109], ["N", 0.1667, 0.6667, 0.1246], ["N", 0.3333, 1.0, 0.1246], ["N", 0.1667, 0.1667, 0.1246], ["N", 0.3333, 0.5, 0.1246], ["N", 0.5, 0.8333, 0.1246], ["N", 0.5, 0.3333, 0.1246], ["N", 0.6667, 0.6667, 0.1246], ["N", 0.8333, 1.0, 0.1246], ["N", 0.6667, 0.1667, 0.1246], ["N", 0.8333, 0.5, 0.1246], ["N", 0.0, 0.8333, 0.1246], ["N", 1.0, 0.3333, 0.1246], ["Ga", 0.1667, 0.6667, 0.1663], ["Ga", 0.3333, 1.0, 0.1663], ["Ga", 0.1667, 0.1667, 0.1663], ["Ga", 0.3333, 0.5, 0.1663], ["Ga", 0.5, 0.8333, 0.1663], ["Ga", 0.5, 0.3333, 0.1663], ["Ga", 0.6667, 0.6667, 0.1663], ["Ga", 0.8333, 1.0, 0.1663], ["Ga", 0.6667, 0.1667, 0.1663], ["Ga", 0.8333, 0.5, 0.1663], ["Ga", 0.0, 0.8333, 0.1663], ["Ga", 1.0, 0.3333, 0.1663], ["N", 0.0, 0.5, 0.18], ["N", 0.1667, 0.8333, 0.18], ["N", 0.0, 0.0, 0.18], ["N", 0.1667, 0.3333, 0.18], ["N", 0.3333, 0.6667, 0.18], ["N", 0.3333, 0.1667, 0.18], ["N", 0.5, 0.5, 0.18], ["N", 0.6667, 0.8333, 0.18], ["N", 0.5, 0.0, 0.18], ["N", 0.6667, 0.3333, 0.18], ["N", 0.8333, 0.6667, 0.18], ["N", 0.8333, 0.1667, 0.18], ["Ga", 0.0, 0.5, 0.2218], ["Ga", 0.1667, 0.8333, 0.2218], ["Ga", 0.0, 0.0, 0.2218], ["Ga", 0.1667, 0.3333, 0.2218], ["Ga", 0.3333, 0.6667, 0.2218], ["Ga", 0.3333, 0.1667, 0.2218], ["Ga", 0.5, 0.5, 0.2218], ["Ga", 0.6667, 0.8333, 0.2218], ["Ga", 0.5, 0.0, 0.2218], ["Ga", 0.6667, 0.3333, 0.2218], ["Ga", 0.8333, 0.6667, 0.2218], ["Ga", 0.8333, 0.1667, 0.2218], ["N", 0.1667, 0.6667, 0.2354], ["N", 0.3333, 1.0, 0.2354], ["N", 0.1667, 0.1667, 0.2354], ["N", 0.3333, 0.5, 0.2354], ["N", 0.5, 0.8333, 0.2354], ["N", 0.5, 0.3333, 0.2354], ["N", 0.6667, 0.6667, 0.2354], ["N", 0.8333, 1.0, 0.2354], ["N", 0.6667, 0.1667, 0.2354], ["N", 0.8333, 0.5, 0.2354], ["N", 0.0, 0.8333, 0.2354], ["N", 1.0, 0.3333, 0.2354], ["H", 0.3333, 1.0, 0.2572], ["H", 0.1667, 0.1667, 0.2572], ["H", 0.3333, 0.5, 0.2572], ["H", 0.5, 0.8333, 0.2572], ["H", 0.6667, 0.6667, 0.2572], ["H", 0.6667, 0.1667, 0.2572], ["H", 0.8333, 0.5, 0.2572], ["H", 0.0, 0.8333, 0.2572], ["H", 1.0, 0.3333, 0.2572], ["O", 0.2257, 0.7157, 0.7482], ["O", 0.2956, 0.8101, 0.7984], ["O", 0.4017, 0.3847, 0.9146], ["O", 0.34, 0.7437, 0.6449], ["O", 0.4426, 0.551, 0.8702], ["O", 0.0443, 0.4814, 0.7772], ["Si", 0.358, 0.3634, 0.9483], ["O", 0.5849, 0.6548, 0.9163], ["O", 0.9614, 0.4835, 0.9625], ["Si", 0.619, 0.0834, 0.7558], ["Si", 0.6853, 0.2133, 0.886], ["O", 0.2385, 0.8414, 0.6881], ["Si", 0.7882, 0.5031, 0.8858], ["O", 0.9607, 0.9176, 0.7084], ["O", 0.75, 0.0659, 0.7653], ["O", 0.0984, 0.5902, 0.667], ["Si", 0.9759, 0.4454, 0.8092], ["O", 0.1356, 0.851, 0.9059], ["O", 0.1372, 0.8077, 0.636], ["O", 0.1776, 0.7923, 0.9583], ["Si", 0.3904, 0.1919, 0.8314], ["O", 0.8258, 0.5016, 0.9182], ["O", 0.9877, 0.1432, 0.7342], ["Si", 0.4787, 0.6513, 0.8417], ["O", 0.5187, 0.9287, 0.684], ["O", 0.4796, 0.1498, 0.6848], ["O", 0.9074, 0.8516, 0.9097], ["O", 0.4891, 0.6058, 0.7216], ["O", 0.369, 0.3108, 0.8163], ["Si", 0.8966, 0.0632, 0.7625], ["O", 0.3644, 0.8832, 0.9185], ["O", 0.5406, 0.5889, 0.818], ["O", 0.8108, 0.1303, 0.9638], ["O", 0.9054, 0.1347, 0.6385], ["O", 0.0031, 0.3284, 0.825], ["Si", 0.1318, 0.0872, 0.8666], ["O", 0.1668, 0.3452, 0.6383], ["O", 0.0474, 0.9206, 0.8609], ["O", 0.4893, 0.0001, 0.9636], ["O", 0.0069, 0.3357, 0.682], ["O", 0.6237, 0.8606, 0.6393], ["Si", 0.7712, 0.322, 0.6548], ["O", 0.4888, 0.518, 0.9629], ["Si", 0.0376, 0.2482, 0.6581], ["Si", 0.6479, 0.7103, 0.7112], ["O", 0.8749, 0.858, 0.6288], ["O", 0.8345, 0.4361, 0.6802], ["O", 0.7773, 0.3668, 0.8705], ["Si", 0.1218, 0.5434, 0.7475], ["O", 0.3466, 0.1828, 0.6389], ["Si", 0.9026, 0.818, 0.7383], ["O", 0.4615, 0.9422, 0.755], ["Si", 0.6097, 0.548, 0.6548], ["O", 0.3012, 0.8626, 0.855], ["Si", 0.4861, 0.4498, 0.7988], ["Si", 0.0669, 0.0902, 0.7121], ["O", 0.5316, 0.9771, 0.8212], ["Si", 0.56, 0.6825, 0.9483], ["Y", 0.2265, 0.9226, 0.7269], ["Si", 0.7806, 0.1012, 0.9309], ["O", 0.5579, 0.2487, 0.8311], ["O", 0.6914, 0.7971, 0.965], ["Si", 0.3607, 0.7906, 0.7696], ["O", 0.5973, 0.1875, 0.7765], ["Si", 0.9931, 0.811, 0.8873], ["O", 0.8291, 0.6329, 0.9631], ["Si", 0.4967, 0.8831, 0.6504], ["O", 0.9023, 0.0819, 0.9165], ["Si", 0.5188, 0.52, 0.8953], ["Si", 0.6481, 0.3073, 0.8009], ["Si", 0.3628, 0.9212, 0.8242], ["Y", 0.3454, 0.0916, 0.9137], ["Si", 0.825, 0.491, 0.9521], ["O", 0.6716, 0.6744, 0.6782], ["O", 0.2127, 0.1104, 0.7218], ["O", 0.4936, 0.0082, 0.6342], ["O", 0.2185, 0.3554, 0.9598], ["O", 0.8797, 0.3608, 0.6291], ["O", 0.639, 0.1352, 0.7234], ["O", 0.8039, 0.0495, 0.8291], ["O", 0.5969, 0.8137, 0.8499], ["O", 0.3317, 0.6318, 0.8338], ["O", 0.754, 0.6815, 0.7309], ["Si", 0.1938, 0.7634, 0.9252], ["O", 0.067, 0.1577, 0.847], ["O", 0.7004, 0.872, 0.7084], ["O", 0.494, 0.553, 0.635], ["O", 0.993, 0.139, 0.7904], ["O", 0.3029, 0.1567, 0.8626], ["O", 0.8088, 0.3662, 0.8055], ["O", 0.6387, 0.4956, 0.8825], ["O", 0.1324, 0.0987, 0.9027], ["O", 0.015, 0.5092, 0.7217], ["O", 0.6239, 0.2911, 0.6391], ["O", 0.6648, 0.0786, 0.8687], ["Y", 0.1834, 0.6404, 0.8609], ["O", 0.0501, 0.1334, 0.6793], ["Si", 0.4854, 0.8941, 0.9401], ["O", 0.23, 0.4877, 0.7408], ["Si", 0.5882, 0.0938, 0.6909], ["O", 0.6805, 0.3553, 0.9629], ["O", 0.6164, 0.4284, 0.7909], ["O", 0.7386, 0.564, 0.6357], ["O", 0.158, 0.6256, 0.9089], ["O", 0.4144, 0.4537, 0.7694], ["Si", 0.9927, 0.4717, 0.6882], ["Si", 0.6481, 0.9768, 0.8424], ["Si", 0.9887, 0.0069, 0.9244], ["O", 0.03, 0.7977, 0.7467], ["O", 0.8699, 0.9061, 0.7621], ["O", 0.5362, 0.19, 0.8963], ["O", 0.031, 0.5758, 0.8294], ["O", 0.7758, 0.2246, 0.9142], ["O", 0.4395, 0.7321, 0.952], ["O", 0.3608, 0.221, 0.9576], ["Si", 0.2014, 0.7528, 0.6596], ["O", 0.4339, 0.6969, 0.7698], ["O", 0.724, 0.1732, 0.6705], ["Y", 0.8196, 0.9268, 0.6669], ["O", 0.5289, 0.4011, 0.6729], ["Si", 0.4785, 0.2489, 0.6591], ["Si", 0.9643, 0.1679, 0.8227], ["Si", 0.3932, 0.5595, 0.7497], ["O", 0.3252, 0.0433, 0.8155], ["O", 0.0341, 0.0109, 0.957], ["O", 0.913, 0.6553, 0.8745], ["O", 0.6332, 0.9542, 0.9247]]}, "definitions": "The barrier for holes is the channel's valence edge less the insulator's, and that for electrons is the insulator's conduction edge less the channel's. By our own rule, the glass's valence edge passes over one filled level for every 20 anions, which in oxides usually puts it 0.2 to 0.7 eV under the highest, and with nitrogen can put it further. Its conduction edge passes over up to as many empty levels that are spread over fewer than ten atoms.", "run_times": ["r²SCAN and HSE06 on the channel's crystal (4 atoms): 11 s on 16 vCPUs (Intel Xeon).", "melt, quench and vibrations of the glass with PET-MAD, 6 runs (115 atoms): 2,351 to 2,452 s each on 4 vCPUs (AMD EPYC).", "r²SCAN relaxation of the glass in the DFT code, 6 runs (115 atoms): 103 to 440 s each on 16 vCPUs (AMD EPYC).", "levels of the glass in the DFT code, once with HSE06 and twice with dielectric-dependent PBE0, 6 runs (115 atoms): 226 to 365 s each on 16 vCPUs (AMD EPYC).", "melt and quench of the insulator on the channel with PET-MAD, 10 runs (295 atoms): 897 to 1,769 s each on 16 vCPUs (AMD EPYC, Intel Xeon).", "r²SCAN relaxation of the stack in the DFT code, 10 runs (385 atoms): 435 to 673 s each on 16 vCPUs (AMD EPYC, Intel Xeon)."]}